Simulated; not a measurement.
{"formula": "FeTaSe4", "space_group": "P2/m", "property": "magnetic ground state among collinear orders", "method": {"name": "r²SCAN+rVV10", "program": "dft", "known_error": "On metals of V to Ni other than oxides and halides in our tests, it told rightly whether a magnet has a net moment or is an antiferromagnet in 82 of 96, made strong magnets' net moments 14% too large on average, and gave moments to 13 of 22 that have no magnetic order. Its competing phases and elements may have used any of our builds. Put on one zero, their energies agreed within 0.13 meV per atom in nine of ten, but about one magnetic run in fifty ended in another state."}, "notes": ["The moments are spins alone, and a site's is that within a sphere whose radius is about 0.4 of its atom's shortest bond.", "A label such as Se1 counts that element's sites, in the structure's order.", "The values with spin–orbit coupling rest on a further run, with no atom moved and the spins started along c. All the others leave it out.", "Plain r²SCAN's moments in the antiferromagnetic metals that we tested were about right where the measured ones are large, but 1 to 2 μB too high where those are about 2 μB or less. Plain r²SCAN also gives moments, small or large, to many metals that have no magnetic order.", "Without a U, r²SCAN+rVV10 can turn an insulating sulfide or selenide with moments into a metal, as r²SCAN did GaV₄S₈ in our tests, though most such metals had no gap in HSE06 either."], "caution": "Some of these results are doubtful; see the notes after them.", "structure": {"cell": {"a": 6.239, "b": 3.558, "c": 6.031, "beta": 90.39}, "sites": [["Fe", "1a", 0, 0, 0], ["Ta", "1e", 0.5, 0.5, 0], ["Se", "2m", 0.3355, 0, 0.7408], ["Se", "2n", 0.1646, 0.5, 0.2428]], "relaxed_in": "r²SCAN+rVV10", "starting_structure": "a calculated one from the Alexandria database"}, "values": {"magnetic_order": "antiferromagnetic", "kind_of_order_is_decided_in_this_method": true, "net_moment_μB_per_formula_unit": 0.0, "site_moments_μB": {"Fe": [3.56, -3.56], "Se1": [0.05, -0.05]}, "with_spin_orbit": {"sizes_of_spin_moments_μB": {"Fe": 3.56}, "net_spin_moment_μB_per_formula_unit": 0.11}, "without_it_on_the_same_k_points": {"sizes_of_spin_moments_μB": {"Fe": 3.56}, "net_spin_moment_μB_per_formula_unit": 0.11}, "list_of_orders": [{"order": "the ground state's order (spins opposed in all of the Fe–Fe pairs at 3.56 Å, all at 6.03 Å and none at 6.24 Å)", "energy_meV_per_magnetic_atom": -111}, {"order": "spins opposed in all of the Fe–Fe pairs at 3.56 Å, none at 6.03 Å and none at 6.24 Å", "energy_meV_per_magnetic_atom": -104}, {"order": "spins opposed in all of the Fe–Fe pairs at 3.56 Å, none at 6.03 Å and all at 6.24 Å", "energy_meV_per_magnetic_atom": -80}, {"order": "spins opposed in none of the Fe–Fe pairs at 3.56 Å, none at 6.03 Å and all at 6.24 Å", "energy_meV_per_magnetic_atom": -74}, {"order": "parallel spins", "energy_meV_per_magnetic_atom": 0}]}, "ground_state": {"method": "r²SCAN+rVV10", "program": "dft", "energy_above_hull_meV_per_atom": 58}, "notes_on_the_results": {"notes": ["By their coarse meshes of k-points, the list's energies can be several meV off.", "The crystal's relaxation moved far from the starting structure.", "Another structure of this formula, one built by analogy with a form of TaRuTe₄, in space group Pmn2_1, lies 39 meV per atom below the crystal.", "Spins are opposed in all of the Fe–Fe pairs at 3.56 Å. The spins form alternating (011) layers, 3.1 Å apart.", "This is the lowest state found from 28 collinear starts. The list's distances and energies, per Fe, are from rougher runs with fewer k-points, on one structure close to the final one. With the two compared states relaxed and with the full k-points, this state lies 97 meV per Fe below parallel spins. The list leaves out further states, from −70 up."]}}